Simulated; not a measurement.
{"formula": "Cs2CaZn2S4", "space_group": "C2/m", "property": "electric field gradients and quadrupole couplings", "method": {"name": "r²SCAN+rVV10", "program": "dft", "known_error": "In our tests on 74 crystals, 83 quadrupole couplings of various elements lay typically 10% from the measured ones, and within 25% four times in five, though small ones can be far off."}, "notes": ["The gradients are for atoms at rest. Vzz is the tensor's principal value of largest size. A coupling is the size of eQVzz/h, for the isotope's tabulated quadrupole moment Q (Stone, IAEA, INDC(NDS)-0833, 2021). A site's number counts its element's sites in the structure's order.", "The remaining notes are on the crystal's structure and ground state.", "The gap in r²SCAN+rVV10 is typically 20 to 30% too narrow, by our tests."], "caution": "Some of these results are doubtful; see the notes after them.", "structure": {"cell": {"a": 15.333, "b": 4.016, "c": 8.021, "beta": 108.25}, "sites": [["Cs", "4i", 0.1313, 0, 0.5404], ["Ca", "2a", 0, 0, 0], ["Zn", "4i", 0.3293, 0, 0.0283], ["S", "4i", 0.2027, 0, 0.1483], ["S", "4i", 0.4734, 0, 0.2227]], "relaxed_in": "r²SCAN+rVV10", "starting_structure": "a calculated one from the Alexandria database"}, "values": {"sites": {"Cs": {"Vzz_1e21_V_per_m2": -7.75, "asymmetry": 0.26, "isotope": "133Cs", "quadrupole_coupling_size_MHz": 0.643, "highest_NQR_line_MHz": 0.137}, "Ca": {"Vzz_1e21_V_per_m2": 3.65, "asymmetry": 0.07, "isotope": "43Ca", "quadrupole_coupling_size_MHz": 3.6, "highest_NQR_line_MHz": 0.77}, "Zn": {"Vzz_1e21_V_per_m2": -4.19, "asymmetry": 0.5, "Vzz_axis": "towards a neighbouring S", "isotope": "67Zn", "quadrupole_coupling_size_MHz": 12.4, "highest_NQR_line_MHz": 3.55}, "S1": {"Vzz_1e21_V_per_m2": -4.01, "asymmetry": 0.87, "isotope": "33S", "quadrupole_coupling_size_MHz": 6.72, "highest_NQR_line_MHz": 3.77}, "S2": {"Vzz_1e21_V_per_m2": 8.08, "asymmetry": 0.12, "isotope": "33S", "quadrupole_coupling_size_MHz": 13.6, "highest_NQR_line_MHz": 6.8}}}, "ground_state": {"method": "r²SCAN+rVV10", "program": "dft", "energy_above_hull_meV_per_atom": 9, "magnetic_order": "none"}, "notes_on_the_results": {"notes": ["Where the asymmetry is near 1, Vzz's sign and axis say little."]}, "run_times": {"this_property": ["r²SCAN+rVV10 single point with electric field gradients (9 atoms, 160 k-points): 31 s on 4 vCPUs (Intel Xeon)."]}}